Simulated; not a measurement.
{"formula": "Sr3ZnGe2O8", "space_group": "P-3m1", "property": "band gap under pressure", "method": {"name": "r²SCAN, from cells of slightly less and more volume with the shape and atoms relaxed, at 0 K", "program": "dft", "known_error": "In our tests of r²SCAN on nine mostly stiff crystals without moments, the gap's dE/d ln V was on average 1.0 eV from the measured one and its dE/dP 7 meV per GPa, though a soft crystal's error per GPa can be many times that."}, "notes": ["The remaining notes are on the crystal's structure and ground state.", "The gap in r²SCAN is typically 20 to 30% too narrow, by our tests."], "structure": {"cell": {"a": 5.578, "c": 7.065}, "sites": [["Sr", "1a", 0, 0, 0], ["Sr", "2d", "1/3", "2/3", 0.3554], ["Zn", "1b", 0, 0, 0.5], ["Ge", "2d", "1/3", "2/3", 0.7893], ["O", "2d", "1/3", "2/3", 0.0308], ["O", "6i", 0.1674, 0.8326, 0.6858]], "relaxed_in": "r²SCAN", "starting_structure": "a calculated one from the Alexandria database"}, "values": {"gap_slope_with_pressure_meV_per_GPa": 36.1, "gap_slope_with_log_volume_eV": -3.71, "least_direct_gap_slope_with_log_volume_eV": -5.35, "hydrostatic_bulk_modulus_GPa": 103}, "ground_state": {"method": "r²SCAN", "program": "dft", "energy_above_hull_meV_per_atom": 59, "band_gap_eV": 4.07, "magnetic_order": "none"}, "notes_on_the_results": {"notes": ["With 2% less and more volume (steps of 0.02 in ln V), and the shape and atoms relaxed, the pressure changes by +2.15 and −1.97 GPa, which is a bulk modulus of 103 GPa. Each 1% of volume changes a by 0.38% and c by 0.24%.", "The r²SCAN gap changes by +72 meV when squeezed and by −77 meV when stretched, so dE/d ln V is −3.71 eV and dE/dP is 36.1 meV per GPa.", "The least direct gap changes by +106 meV when squeezed and by −108 meV when stretched, so its dE/d ln V is −5.35 eV and its dE/dP is 52.1 meV per GPa."]}, "run_times": {"this_property": ["r²SCAN relaxation in a fixed cell, 5 runs (14 atoms, 288 k-points): from 6 s (2 steps) to 18 s (6 steps) on 16 vCPUs, summing to 51 s.", "r²SCAN single point with band energies, 3 runs (14 atoms, 4×4×4 k-mesh): from 20 s (bands at 29 k-points) to 21 s (bands at 35 k-points) on 4 vCPUs (AMD EPYC), summing to 61 s.", "Together these used 18 vCPU-minutes."]}}